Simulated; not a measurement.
{"formula": "AgHgAsS3", "space_group": "Cc", "property": "electric field gradients and quadrupole couplings", "method": {"name": "r²SCAN", "program": "dft", "known_error": "These runs use's own PAW data, which differ from the ground state's."}, "notes": ["The gradients are for atoms at rest. Vzz is the tensor's principal value of largest size. A coupling is the size of eQVzz/h, for the isotope's tabulated quadrupole moment Q (Stone, IAEA, INDC(NDS)-0833, 2021). A site's number counts its element's sites in the structure's order.", "Spin–orbit coupling is left out, which can move the gradients at and beside Hg. In our tests it moved some heavy elements' by next to nothing, and Bi's in Bi₂Se₃ by over half.", "We haven't compared a gradient at Hg with measurement, so the known error doesn't cover it.", "The remaining notes are on the crystal's structure and ground state.", "r²SCAN puts Cu's and Ag's filled d levels too high, so such a compound's gap is typically 0.6 to 1.1 eV too narrow, and can close."], "caution": "Some of these results are doubtful; see the notes after them.", "structure": {"cell": {"a": 6.701, "b": 11.339, "c": 7.848, "beta": 114.13}, "sites": [["Ag", "4a", 0, 0.0195, 0], ["Hg", "4a", 0.0231, 0.3189, 0.5332], ["As", "4a", 0.0278, 0.3528, 0.0485], ["S", "4a", 0.3953, 0.375, 0.1936], ["S", "4a", 0.4268, 0.0093, 0.1742], ["S", "4a", 0.469, 0.2855, 0.7377]], "relaxed_in": "r²SCAN", "starting_structure": "a measured one from the Crystallography Open Database"}, "values": {"sites": {"Ag": {"Vzz_1e21_V_per_m2": 11.3, "asymmetry": 0.76}, "Hg": {"Vzz_1e21_V_per_m2": -36.0, "asymmetry": 0.43, "Vzz_axis": "at 13° to its shortest bond (to S)", "isotope": "201Hg", "quadrupole_coupling_size_MHz": 337, "highest_NQR_line_MHz": 173}, "As": {"Vzz_1e21_V_per_m2": -17.4, "asymmetry": 0.22, "isotope": "75As", "quadrupole_coupling_size_MHz": 131, "highest_NQR_line_MHz": 66.0}, "S1": {"Vzz_1e21_V_per_m2": 12.1, "asymmetry": 0.42, "isotope": "33S", "quadrupole_coupling_size_MHz": 20.3, "highest_NQR_line_MHz": 10.4}, "S2": {"Vzz_1e21_V_per_m2": -12.5, "asymmetry": 0.88, "isotope": "33S", "quadrupole_coupling_size_MHz": 21.0, "highest_NQR_line_MHz": 11.8}, "S3": {"Vzz_1e21_V_per_m2": -11.7, "asymmetry": 0.89, "isotope": "33S", "quadrupole_coupling_size_MHz": 19.6, "highest_NQR_line_MHz": 11.0}}}, "ground_state": {"method": "r²SCAN", "program": "dft", "energy_above_hull_meV_per_atom": 4, "magnetic_order": "none"}, "notes_on_the_results": {"notes": ["Where the asymmetry is near 1, Vzz's sign and axis say little."]}, "run_times": {"this_property": ["r²SCAN single point with electric field gradients (12 atoms, 180 k-points): 54 s on 4 vCPUs (Intel Xeon)."]}}